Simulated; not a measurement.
{"formula": "Pb4Ti2Ta2O13", "space_group": "Imm2", "property": "refractive index and optical absorption", "method": {"name": "r²SCAN by independent particles, moved to HSE06's gap, without excitons, local fields, phonons or spin–orbit coupling", "program": "dft", "known_error": "In our tests on 54 crystals with direct gaps over 1.2 eV, it missed the refractive index measured below the gap by 3% on average, while Abbe numbers were about a quarter too high, and absorption near the edge was often only half the measured."}, "notes": ["If p, d or f levels of Pb form a band edge, spin–orbit coupling mixes them, which can brighten a weak or forbidden transition, though not one that parity forbids, and can shrink the spread between polarisations.", "The onsets share the error of HSE06's gap. In our tests on 25 oxides of early transition metals to which it gave 2 to 4 eV, HSE06 missed the measured gap, mostly an edge of absorption, by 0.4 eV on average, and was usually too wide.", "The remaining notes are on the crystal's structure and ground state.", "The gap in r²SCAN is typically 20 to 30% too narrow, by our tests.", "With spin–orbit coupling a gap in r²SCAN is usually too narrow, so it needn't be nearer the real one than the gap without."], "caution": "Some of these results are doubtful; see the notes after them.", "structure": {"cell": {"a": 7.353, "b": 7.42, "c": 10.499}, "sites": [["Pb", "4c", 0.2552, 0, 0], ["Pb", "4d", 0, 0.2626, 0.2409], ["Ti", "4c", 0.2477, 0, 0.5021], ["Ta", "4d", 0, 0.2511, 0.7563], ["O", "2a", 0, 0, 0.1216], ["O", "2a", 0, 0, 0.4526], ["O", "2a", 0, 0, 0.8277], ["O", "2b", 0, 0.5, 0.0769], ["O", "2b", 0, 0.5, 0.6903], ["O", "8e", 0.1887, 0.3112, 0.8845], ["O", "8e", 0.1971, 0.1963, 0.6346]], "relaxed_in": "r²SCAN", "starting_structure": "a guess, made by putting other elements into another crystal's structure, and relaxing or resizing it with learned potentials"}, "values": {"refractive_index_at_long_wavelengths": 2.43, "electronic_permittivity": 5.89, "refractive_index_at_589_nm": 2.55, "refractive_index_at_589_nm_by_polarisation": {"along a": 2.61, "along b": 2.5, "along c": 2.53}, "birefringence_at_long_wavelengths": 0.092, "birefringence_at_589_nm": 0.109, "abbe_number": 16, "onset_of_direct_absorption_at_1_per_μm_eV": 3.42, "onset_above_band_gap_eV": 0.85, "onset_of_direct_absorption_at_10_per_μm_eV": 4.19, "direct_absorption_at_589_nm_per_μm": 0, "efficiency_of_an_ideal_solar_cell_0.5_μm_thick_by_direct_absorption_percent": 1.4}, "ground_state": {"method": "r²SCAN", "program": "dft", "energy_above_hull_meV_per_atom": 0, "magnetic_order": "none"}, "notes_on_the_results": {"notes": ["Every transition is moved up by 0.80 eV, which makes the least direct gap 3.20 eV, as in HSE06. The band gap in HSE06 is 2.57 eV, and without phonons nothing is absorbed between the two.", "The transition across r²SCAN's least direct gap, at Γ, is weak: its Kane energy 2|p|²/m is 0.26 eV, as a mean over polarisations (0.79 along a, 0.00 along b and 0.00 along c). The first transition at that point whose mean Kane energy is 1 eV or more lies 0.58 eV higher.", "Some polarisation reaches 1 per μm at 3.33 eV, and at 3.54 eV all of them do, a spread of 0.22 eV. By axis, it is first reached at 3.44 eV along a, 3.54 eV along b and 3.33 eV along c.", "Up to 10 eV, the mean ε₂, smoothed by 0.1 eV, has a peak of 10 at 5.8 eV.", "Sunlight (AM1.5G) offers 5.4 mA/cm² above the band gap of 2.57 eV, of which a film 500 nm thick on a mirror, with no reflection at its front, absorbs 0.7 by direct transitions. With only the radiative loss of a perfect absorber with that gap, a film's efficiency would be 1.4%. With so indirect a gap a real film also absorbs with a phonon's help, as silicon does, and could be far more efficient.", "Spin–orbit coupling, which is left out, narrows the least direct gap by 0.14 eV, and may move the onsets by as much."]}, "run_times": {"this_property": ["HSE06 single point with band energies (21 atoms, 3×3×3 k-mesh, bands at 6 k-points): 54 s on 16 vCPUs (Intel Xeon).", "r²SCAN single point with independent-particle optics (21 atoms, 72 k-points, 36-point k-mesh for the optics, 174 bands, k·p interpolation between the k-points): 2.1 min on 4 vCPUs (Intel Xeon).", "r²SCAN single point with independent-particle optics (21 atoms, 72 k-points, 1 k-point for the optics, 50 empty bands): 56 s on 4 vCPUs (Intel Xeon).", "Together these used 26 vCPU-minutes."]}}